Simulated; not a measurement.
{"property": "core-level binding energies and their shifts (XPS)", "surface": "Ir(111), with a quarter layer of O in fcc hollows (2×2)", "species": "MgCp2 (bis(cyclopentadienyl)magnesium), adsorbed whole. Its Mg is bonded to 1 Ir and 1 O of the surface; 2 of its C are each bonded to 1 Ir of the surface. Within the adsorbate 3 Mg–C bonds opened.", "structure_from": "r²SCAN+rVV10 in our DFT code relaxed it, after a search with a learned potential. It's the lowest structure found in which the adsorbate stays whole, and its reactions, which may lead lower, weren't searched for. In that functional it lies at -2.35 eV from the clean slab and the free adsorbate.", "series": ["Core levels after adsorption of the compounds MCp2 on Ir(111), with a quarter layer of O in fcc hollows (2×2), changing the central atom M", "Core levels after adsorption of MgCp2 on metals with adsorbed O, changing the metal, with its usual cover of O"], "slab": "The slab was cut from the bulk crystal, with 4 atomic layers. The lowest 2 are held at the bulk's places. Here its cell has 64 Ir, 4 O, Mg, 10 C and 10 H in all, on 1.02 nm², which makes 0.98 of the added species per nm².", "definition": "A binding energy is the energy that takes one electron out of that atom's core shell, with the other electrons relaxed and the nuclei held, as in the main line of an X-ray photoelectron spectrum (XPS). It counts from the Fermi level. For a shift from a gas, the clean face's work function is added. A shift is this line less the other, so that a positive one is a higher binding energy. Its initial-state part is the change in the depth of the shell's Kohn–Sham level without a hole, and its final-state part is the rest, which is negative where the hole is better screened. Satellites, multiplets and vibrations are left out.", "method": "Plane-wave PAW DFT in VASP 6.6.1, in r²SCAN, RPBE and PBEsol, all on that one structure, with a cutoff of 450 eV, real-space projectors, Gaussian smearing of 0.15 eV, a shifted 3×3 mesh, and the Coulomb kernel cut off across the vacuum. The PAW files are Ir, O, Mg_GW, C and H. Each energy is the difference of two self-consistent total energies, with and without the hole (ΔSCF). The hole is spherical and has no spin, and the rest of the core is frozen. The runs have no spin. The electron goes to the Fermi level. Our own classical correction, for a charge and its mirror image with the calculated dipole, takes out the repulsion of the hole's periodic images. Charges are Bader's, from critic2, and count the hole's own. They're only a rough guide to a shift, since a hole makes its atom's basin swell, and the border between two atoms of one element moves easily. So a species' gain of Bader electrons overstates what the hole draws from the slab, most of all where its atom is bonded to the surface. A bond here is a distance within about 0.4 Å of the sum of two covalent radii.", "scale": "The calculation gives only differences, so each functional is made to match one measured line of each element, which no shift depends on: Mg 2p3/2 at 49.5 eV from the Fermi level in magnesium (as given by the X-Ray Data Booklet); C 1s at 290.84 eV in CH4 gas (as given by Wang and Chong, 2025); Ir 4f7/2 at 60.8 eV from the Fermi level in iridium (as given by the X-Ray Data Booklet); O 1s at 539.9 eV in H2O gas (as given by Ozaki et al., 2016).", "known_errors": "Our lab check was on faces of metals, clean and with atoms or small molecules. r²SCAN missed 19 measured shifts of the substrate's own top atoms by 0.07 eV on average, or 20% of their mean size (RPBE by 0.06 eV and PBEsol by 0.06 eV), and by 0.1 at most, and had the right sign in 15 of the 15 of 0.2 eV or more. It missed 34 binding energies by 0.20 eV on average, or 0.05% (RPBE by 0.26 eV and PBEsol by 0.27 eV), and by 0.7 at most. In a change of those from one species or surface to another it missed by 0.29 eV, or 23% of the changes' mean size. That met our own marks. It had no case like this one, with such a species on this sort of substrate, so these values' errors may be larger. The scale of Mg is set in a metallic crystal, and carries over to other materials less well. On such scales r²SCAN's binding energies of gases were off from measurements by -0.1 to +0.1 eV for Sn, -1.2 to -0.3 eV for Ti, -1.1 to -0.3 eV for Cr, +0.3 to +0.4 eV for Fe and +0.2 to +0.9 eV for Co (at most 0.3%), and no other element was tested. A distance between such a line and another element's has that error too, and shifts between like compounds should be surer. On the molecules by which we chose the PAW files, r²SCAN's shifts differed on average from those of all-electron PySCF, whose whole core relaxes, by 0.29 eV for Mg (12%; 4 molecules; 0.07 eV in the final-state part alone), 0.05 eV for C (1%; 10 molecules; 0.03 eV in the final-state part alone) and 0.03 eV for O (2%; 8 molecules; 0.05 eV in the final-state part alone). No all-electron calculation has tested the frozen core of Ir. In tests on Al, Cu or Ru, a line moved by 0.02 eV on average and 0.07 at most with the holes twice as far apart, at the same coverage (6 holes, in PBEsol); by 0.01 eV on average and 0.02 at most with a finer k-mesh (6 holes, in PBEsol); by 0.04 eV on average and 0.14 at most with a cutoff of 600 eV and exact projectors (6 holes, in r²SCAN). At the top of a tall species the holes' distance moved one by 0.11 eV. No thicker slab of a metal was tested. No shift of a surface species from a free molecule was checked against measurements, and such a one also has the error of the face's vacuum level. The lines are for this coverage, and include the field of the species in the other cells. In three PBEsol tests outside metals, a quarter of the coverage moved a line by 0.14 to 0.37 eV, or 14 to 27% of the species' change to the vacuum level. A line also depends on its structure: bonds 0.02 Å shorter moved one molecule's Hf 4f by 0.22 eV.", "doubts_on_the_structure": ["It counts as whole, but has 3 Mg–C bonds stretched by over 18%, and so has gone part of the way to a reaction."], "substrate": {"about": "Its own lines are of a hole in a supercell of 64 atoms of the bulk crystal, at the slab's calculated lattice. The scales' crystals have lattices of their own, so even a pure metal's line can differ a little from the one that sets its scale.", "binding_energy_eV": {"Ir 4f7/2": {"r²SCAN": 60.81, "RPBE": 60.81, "PBEsol": 60.81}}, "clean_face's_work_function_eV": {"r²SCAN": 5.71, "RPBE": 5.47, "PBEsol": 5.73}, "work_function_with_the_species_in_r²SCAN_eV": 4.11}, "lines": [{"line": "Mg 2p3/2", "atom": "Mg1", "which_is": "Mg in MgCp2, bonded to 6 C, and to O and Ir of the surface", "atoms_like_it_with_itself": 1, "bond_lengths_ang": {"C": [2.39, 2.39, 2.4, 2.45, 2.48, 2.5], "surface O": [1.99], "surface Ir": [2.64]}, "height_over_the_clean_face's_outermost_heavy_atom_ang": 1.3, "binding_energy_eV": {"r²SCAN": 50.69, "RPBE": 50.68, "PBEsol": 50.51}, "shifts": [{"from": "free MgCp2's Mg bonded to 10 C", "eV": {"r²SCAN": -0.26, "RPBE": -0.37, "PBEsol": -0.26}, "initial-state_part_in_r²SCAN_eV": 1.97, "final-state_part_in_r²SCAN_eV": -2.23}], "in_r²SCAN": {"bader_charge_without_and_with_the_hole_e": [1.65, 1.96], "species'_gain_of_bader_electrons_with_the_hole": 0.72, "correction_for_the_hole's_images_already_included_eV": -0.02}}, {"line": "C 1s", "atom": "C2", "which_is": "C in MgCp2, bonded to H and 2 C, and to Ir of the surface", "atoms_like_it_with_itself": 1, "bond_lengths_ang": {"H": [1.1], "C": [1.47, 1.48], "surface Ir": [2.18]}, "height_over_the_clean_face's_outermost_heavy_atom_ang": 1.1, "binding_energy_eV": {"r²SCAN": 283.69, "RPBE": 283.78, "PBEsol": 283.86}, "shifts": [{"from": "free MgCp2's C bonded to H, 2 C and Mg", "eV": {"r²SCAN": -0.57, "RPBE": -0.64, "PBEsol": -0.48}, "initial-state_part_in_r²SCAN_eV": 1.9, "final-state_part_in_r²SCAN_eV": -2.47}], "in_r²SCAN": {"bader_charge_without_and_with_the_hole_e": [-0.14, -1.12], "species'_gain_of_bader_electrons_with_the_hole": 0.71, "correction_for_the_hole's_images_already_included_eV": -0.02}}, {"line": "C 1s", "atom": "C3", "which_is": "C in MgCp2, bonded to H, 2 C and Mg, and to Ir of the surface", "atoms_like_it_with_itself": 1, "bond_lengths_ang": {"H": [1.1], "C": [1.46, 1.46], "Mg": [2.5], "surface Ir": [2.3]}, "height_over_the_clean_face's_outermost_heavy_atom_ang": 1.2, "binding_energy_eV": {"r²SCAN": 283.94, "RPBE": 284.01, "PBEsol": 284.1}, "shifts": [{"from": "free MgCp2's C bonded to H, 2 C and Mg", "eV": {"r²SCAN": -0.32, "RPBE": -0.41, "PBEsol": -0.25}, "initial-state_part_in_r²SCAN_eV": 2.15, "final-state_part_in_r²SCAN_eV": -2.47}], "in_r²SCAN": {"bader_charge_without_and_with_the_hole_e": [-0.25, -1.2], "species'_gain_of_bader_electrons_with_the_hole": 0.67, "correction_for_the_hole's_images_already_included_eV": -0.03}}, {"line": "C 1s", "atom": "C4", "which_is": "C in MgCp2, bonded to H, 2 C and Mg", "atoms_like_it_with_itself": 5, "bond_lengths_ang": {"H": [1.08], "C": [1.38, 1.46], "Mg": [2.48]}, "height_over_the_clean_face's_outermost_heavy_atom_ang": 1.9, "binding_energy_eV": {"r²SCAN": 283.85, "RPBE": 283.85, "PBEsol": 283.93}, "shifts": [{"from": "free MgCp2's C bonded to H, 2 C and Mg", "eV": {"r²SCAN": -0.41, "RPBE": -0.57, "PBEsol": -0.41}, "initial-state_part_in_r²SCAN_eV": 2.07, "final-state_part_in_r²SCAN_eV": -2.48}], "in_r²SCAN": {"bader_charge_without_and_with_the_hole_e": [-0.18, -1.27], "species'_gain_of_bader_electrons_with_the_hole": 0.71, "range_of_the_like_atoms'_initial-state_shifts_from_this_one_eV": [-0.1, 0.14], "correction_for_the_hole's_images_already_included_eV": -0.02}}, {"line": "C 1s", "atom": "C5", "which_is": "C in MgCp2, bonded to H and 2 C", "atoms_like_it_with_itself": 2, "bond_lengths_ang": {"H": [1.08], "C": [1.36, 1.47]}, "height_over_the_clean_face's_outermost_heavy_atom_ang": 1.7, "binding_energy_eV": {"r²SCAN": 283.43, "RPBE": 283.46, "PBEsol": 283.54}, "shifts": [{"from": "free MgCp2's C bonded to H, 2 C and Mg", "eV": {"r²SCAN": -0.83, "RPBE": -0.96, "PBEsol": -0.8}, "initial-state_part_in_r²SCAN_eV": 1.57, "final-state_part_in_r²SCAN_eV": -2.4}], "in_r²SCAN": {"bader_charge_without_and_with_the_hole_e": [-0.07, -1.21], "species'_gain_of_bader_electrons_with_the_hole": 0.68, "range_of_the_like_atoms'_initial-state_shifts_from_this_one_eV": [0.0, 0.05], "correction_for_the_hole's_images_already_included_eV": -0.03}}, {"line": "C 1s", "atom": "C6", "which_is": "C in MgCp2, bonded to H and 2 C", "atoms_like_it_with_itself": 1, "bond_lengths_ang": {"H": [1.08], "C": [1.38, 1.48]}, "height_over_the_clean_face's_outermost_heavy_atom_ang": 1.8, "binding_energy_eV": {"r²SCAN": 283.71, "RPBE": 283.73, "PBEsol": 283.82}, "shifts": [{"from": "free MgCp2's C bonded to H, 2 C and Mg", "eV": {"r²SCAN": -0.55, "RPBE": -0.69, "PBEsol": -0.53}, "initial-state_part_in_r²SCAN_eV": 1.99, "final-state_part_in_r²SCAN_eV": -2.54}], "in_r²SCAN": {"bader_charge_without_and_with_the_hole_e": [-0.16, -1.29], "species'_gain_of_bader_electrons_with_the_hole": 0.7, "correction_for_the_hole's_images_already_included_eV": -0.02}}, {"line": "Ir 4f7/2", "atom": "Ir7", "which_is": "surface Ir bonded to O and 9 Ir, and to Mg of the species", "atoms_like_it_with_itself": 1, "bond_lengths_ang": {"O": [2.14], "Ir": "2.63 to 2.84", "species Mg": [2.64]}, "height_over_the_clean_face's_outermost_heavy_atom_ang": -1.3, "binding_energy_eV": {"r²SCAN": 60.63, "RPBE": 60.63, "PBEsol": 60.64}, "shifts": [{"from": "the substrate's own line", "eV": {"r²SCAN": -0.18, "RPBE": -0.18, "PBEsol": -0.17}, "initial-state_part_in_r²SCAN_eV": -0.28, "final-state_part_in_r²SCAN_eV": 0.1}], "in_r²SCAN": {"bader_charge_without_and_with_the_hole_e": [-0.09, -0.22], "correction_for_the_hole's_images_already_included_eV": 0.0}}, {"line": "O 1s", "atom": "O8", "which_is": "surface O bonded to 3 Ir, and to Mg of the species", "atoms_like_it_with_itself": 1, "bond_lengths_ang": {"Ir": [2.08, 2.08, 2.14], "species Mg": [1.99]}, "height_over_the_clean_face's_outermost_heavy_atom_ang": 0.1, "binding_energy_eV": {"r²SCAN": 530.32, "RPBE": 530.42, "PBEsol": 530.65}, "in_r²SCAN": {"bader_charge_without_and_with_the_hole_e": [-1.01, -0.74], "correction_for_the_hole's_images_already_included_eV": 0.0}}, {"line": "Ir 4f7/2", "atom": "Ir9", "which_is": "surface Ir bonded to 9 Ir, and to C of the species", "atoms_like_it_with_itself": 2, "bond_lengths_ang": {"Ir": "2.71 to 2.81", "species C": [2.3]}, "height_over_the_clean_face's_outermost_heavy_atom_ang": -1.1, "binding_energy_eV": {"r²SCAN": 60.37, "RPBE": 60.38, "PBEsol": 60.39}, "shifts": [{"from": "the substrate's own line", "eV": {"r²SCAN": -0.44, "RPBE": -0.43, "PBEsol": -0.41}, "initial-state_part_in_r²SCAN_eV": -0.54, "final-state_part_in_r²SCAN_eV": 0.1}], "in_r²SCAN": {"bader_charge_without_and_with_the_hole_e": [0.01, -0.14], "correction_for_the_hole's_images_already_included_eV": 0.0}}], "agreement_of_the_functionals": {"shifts_whose_sign_they_agree_on": 8, "shifts_whose_sign_they_disagree_on": 0, "their_mean_span": "0.12 eV, or 26% of the shifts' mean size"}, "clean_face's_top_atoms'_binding_energies_in_r²SCAN_eV": ["O bonded to 3 Ir, 0.0 Å deep: 530.22", "Ir bonded to O and 9 Ir, 1.2 Å deep: 60.71", "Ir bonded to 9 Ir, 1.3 Å deep: 60.08", "Ir bonded to 12 Ir, 3.4 Å deep: 60.88"], "structure": {"about": "In Å, with z along the outward normal. The atoms with lines are numbered, and the rest of the species and the slab's nearest atoms follow.", "cell_ang": [[10.844, 0.0, 0.0], [-5.422, 9.391, 0.0], [0.0, 0.0, 22.0]], "atoms": ["Mg1 0.00 0.00 0.00", "C2 3.31 -0.12 -0.27", "C3 -2.50 -0.06 -0.15", "C4 -2.12 1.16 0.56", "C5 3.28 1.20 0.39", "C6 2.36 -0.94 0.50", "Ir7 0.51 -0.21 -2.58", "O8 0.50 1.46 -1.24", "Ir9 -2.20 -0.13 -2.43", "C 1.84 -0.16 1.52", "C 2.39 1.18 1.42", "H 4.31 -0.58 -0.25", "H 2.24 -2.00 0.38", "H 1.22 -0.52 2.33", "H 2.15 2.00 2.08", "H 3.90 2.04 0.10", "C -2.05 -1.16 0.70", "C -1.42 -0.63 1.81", "C -1.45 0.82 1.72", "H -2.22 -2.20 0.49", "H -1.01 -1.20 2.63", "H -1.05 1.50 2.45", "H -2.34 2.16 0.22", "H -3.55 -0.12 -0.45", "Ir -0.91 2.25 -2.56", "Ir 1.91 2.25 -2.55", "O -2.23 -3.31 -1.30", "Ir 3.20 -0.13 -2.45", "O -4.93 1.43 -1.31", "O -7.62 -3.29 -1.29", "Ir -4.93 -0.20 -2.56", "Ir 0.50 -1.70 -4.75", "Ir 1.82 -2.49 -2.54", "Ir -0.81 -2.49 -2.52", "Ir -0.87 0.63 -4.76", "Ir 1.87 0.63 -4.77", "Ir -3.53 2.25 -2.55", "Ir -3.62 -2.47 -2.54", "Ir 4.53 2.24 -2.56", "Ir -2.21 -1.70 -4.75", "Ir -3.56 0.63 -4.77", "Ir -6.23 -2.48 -2.54", "Ir 0.50 4.55 -2.61"]}, "run_times": ["the ground state of a slab in VASP, in PBEsol and then RPBE and then r²SCAN (89 atoms): 2,699 s on 16 vCPUs (AMD EPYC).", "a core hole of a slab in VASP, in PBEsol and then RPBE and then r²SCAN, 9 runs (89 atoms): 1,958 to 3,024 s each on 16 vCPUs (AMD EPYC, Intel Xeon)."]}